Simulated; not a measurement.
{"formula": "YCu3Te3", "space_group": "R-3", "property": "spin–orbit splittings at the band edges", "method": {"name": "r²SCAN with spin–orbit coupling", "program": "dft", "known_error": "In our tests on 11 semiconductors with no atom heavier than tellurium, r²SCAN's split-off energies were typically 5% under the measured ones (in Carrier and Wei, arXiv:cond-mat/0403409), while its gaps are usually too narrow, and its spin splittings have had only one test against measurement (Sakano et al., arXiv:1205.3005)."}, "notes": ["The bands, and so the gap, were made self-consistent with spin–orbit coupling, with no atom moved.", "The crystal has an inversion, which with time reversal keeps every level twofold, so no band's spins are split.", "Coordinates of k are in the reciprocal axes of the conventional cell.", "The remaining notes are on the crystal's structure and ground state.", "r²SCAN puts Cu's and Ag's filled d levels too high, so such a compound's gap is typically 0.6 to 1.1 eV too narrow, and can close.", "With spin–orbit coupling a gap in r²SCAN is usually too narrow, so it needn't be nearer the real one than the gap without."], "caution": "The crystal's structure or ground state is in some doubt; see the notes after the results.", "values": {"r²SCAN_gap_without_the_coupling_eV": 0.89, "r²SCAN_gap_with_the_coupling_eV": 0.68, "valence_top_at": "Γ", "conduction_bottom_at": "zone-boundary point k = (0.5, 0, 0.5)", "valence_split_off_energy_eV": 0.57, "valence_spin_splitting_meV": 0, "valence_spin_splitting_coefficient_α_eV_Å": 0, "conduction_spin_splitting_meV": 0, "conduction_spin_splitting_coefficient_α_eV_Å": 0}, "measured": ["Measured on Cu3YTe3 (trigonal, P-3): band gap 0.72 eV (thermal gap from conductivity)."], "structure": {"cell": {"a": 7.406, "c": 21.116}, "sites": [["Y", "6c", 0, 0, 0.163], ["Cu", "18f", 0.0216, 0.3706, 0.6271], ["Te", "18f", 0.0069, 0.3207, 0.4173]], "relaxed_in": "r²SCAN", "starting_structure": "a calculated one from the Materials Project"}, "ground_state": {"method": "r²SCAN", "program": "dft", "energy_above_hull_meV_per_atom": 45, "magnetic_order": "none"}, "notes_on_the_results": {"notes": ["Without the coupling, the valence edge at Γ has three levels within 163 meV. With it, the second pair of levels there lies 123 meV lower than the first, and the third 652 meV lower. That fits one threefold level which the crystal field has split, with a split-off energy of 575 meV, though the levels' orbitals weren't examined.", "Without the coupling, the conduction edge isn't a threefold level that lies clear of the other bands, so it gets no split-off energy.", "The remaining notes are on the crystal's structure and ground state.", "Another structure of this formula, one built by analogy with a form of ErCu₃Te₃, in space group Pnnm, lies 30 meV per atom below the crystal."]}, "run_times": {"this_property": ["r²SCAN+SOC single point with band energies (14 atoms, 4×4×4 k-mesh, with a search for the band edges over many further k-points): 25 s on 16 vCPUs (Intel Xeon)."]}}